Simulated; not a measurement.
{"reaction": "SeH(NiPr2) → SeH + NiPr2", "what": "Loss of NiPr2 from (diisopropylamido)hydridoselenium as a radical, in the gas", "ligands": {"NiPr2": "diisopropylamido"}, "about": "Each species is calculated as one uncharged molecule in vacuum, in its lowest form found, whatever its form in a real solid, liquid or vapour. Molecules are chosen to fill series, and some have never been made.", "series": ["Loss of NiPr2 from MH(NiPr2) as a radical, in the gas", "Loss of X from SeHX as a radical, in the gas", "Loss of NiPr2 from Se(NiPr2)Z as a radical, in the gas"], "method": {"program": "The DFT code, in Gaussian basis sets, with all electrons and scalar relativity (X2C).", "structures": "Shapes, conformers and spins were searched with the learned potential OrbMol-v2. The lowest few of each spin were then relaxed in PBE0-D3(BJ), which also gave the harmonic vibrations. That used x2c-TZVPPall on C and H, and the energies' basis on other atoms.", "energies": "Single points on those structures, each with a search for lower electronic states, in x2c-TZVPPall (quadruple zeta from K on) with added diffuse functions, and with no counterpoise correction. Open shells are unrestricted, and so is a singlet where that lowers it. Each species has the spin that is lowest in ωB97M-V, which is the main method. ωB97M(2) is a double hybrid.", "CCSD(T)": "On restricted Hartree–Fock orbitals, in x2c-TZVPPall, plus MP2's change on going to x2c-QZVPPall with added diffuse functions. Hf to Hg instead have cc-pwCVTZ-PP and cc-pwCVQZ-PP, with core potentials. The valence is correlated, with any shells just under it, and the rest is frozen. It isn't extrapolated to a complete basis.", "thermal_terms": "An ideal gas at 1 bar, of rigid rotors with PBE0-D3(BJ)'s unscaled harmonic vibrations. The entropy of modes under about 100 cm⁻¹ is damped by Grimme's formula. Only one conformer counts, so entropies and free energies of floppy molecules are rough. All the methods share these terms, and the spin–orbit shift.", "charges_and_bond_orders": "Intrinsic charges and spin populations come from the DFT code's own form of intrinsic atomic orbitals, and bond orders are Wiberg–Mayer indices in similar orbitals.", "spin_orbit_coupling": "Only degenerate radicals' first-order lowering is counted, from their PBE0 orbitals, or for a free atom from the DFT code's built-in PBE atom."}, "check_against_measurements": "This reaction counts as unchecked, as the check had too few cases like it. On 36 measured main-group bond enthalpies (nearly all to H, halogens or alkyls, and none of them to Ga or In), ωB97M-V is off by a mean of 10 kJ/mol (3.1%), and passes the marks that were set beforehand.", "check_of_the_search": "Of 139 random reactions that were searched again, with 2.5 times the effort and other random starts, 0 of 263 species and 2 of 32 saddles came out over 4 kJ/mol lower. The largest fall in a barrier was 41 kJ/mol (13%). The reaction enthalpies moved by a mean of 0.1 kJ/mol (0.04%). That leaves out 1 whose repeat hadn't ended.", "products_less_reactants": {"enthalpy_at_298_K_kJ_per_mol": {"ωB97M-V": 187.7, "PBE0-D3(BJ)": 187.1, "r²SCAN-D4": 169.9, "ωB97M(2)": 199.0, "CCSD(T)": 193.1}, "agreement": "The 5 values agree on its sign. They span 29 kJ/mol, or 15% of ωB97M-V's.", "its_parts_kJ_per_mol": {"ωB97M-V electronic energy": 208.7, "spin–orbit shift": -10.6, "PBE0-D3(BJ) zero-point energy": -14.5, "heating to 298 K": 4.0}, "PBE0-D3(BJ)_entropy_at_298_K_J_per_mol_K": 166, "ωB97M-V_Gibbs_energy_at_1_bar_kJ_per_mol": {"298 K": 138, "500 K": 105, "700 K": 71}, "D3(BJ)_dispersion's_part_of_PBE0's_value_kJ_per_mol": 17.0}, "the_broken_bond_in_PBE0-D3(BJ)": {"ligand": "NiPr2", "distances_Å": {"Se–N": 1.828}, "bond_order": 0.97, "relaxed_force_constant_N_per_m": 302, "ligand's_intrinsic_charge_e": -0.17, "ligand's_Bader_charge_e": -0.33, "electronic_energy_to_part_the_unrelaxed_fragments_kJ_per_mol": 232, "their_relaxation_afterwards_kJ_per_mol": {"the rest": 0, "the ligand": -24}}, "ceilings_on_the_rate": {"method": "A rough ceiling, as no path was searched: the equilibrium constant, times the rate at which the two products would rejoin if every collision of hard spheres 5 Å across did so, and at most kT/h. A barrier to rejoining, a change of spin or the need to line up makes the real rate lower, perhaps by powers of ten. It's the forward rate alone, in the high-pressure limit, so a small molecule at a reactor's pressure can be far slower, and a surface far faster. The rates aren't checked against measurements, and an error of 10 kJ/mol changes one 8-fold at 300 °C. The methods share their entropies, whose error can be tenfold too, and isn't in the spread.", "200 °C": {"log10_of_the_rate_per_s": {"ωB97M-V": -2.3, "PBE0-D3(BJ)": -2.2, "r²SCAN-D4": -0.3, "ωB97M(2)": -3.5, "CCSD(T)": -2.9}, "spread_across_methods_in_powers_of_ten": 3.2, "in_ωB97M-V": {"set_by": "the products' parting", "ΔH_kJ_per_mol": 187, "log10_of_the_prefactor_of_exp(−ΔH/RT)_per_s": 18.4}}, "300 °C": {"log10_of_the_rate_per_s": {"ωB97M-V": 1.3, "PBE0-D3(BJ)": 1.3, "r²SCAN-D4": 2.9, "ωB97M(2)": 0.3, "CCSD(T)": 0.8}, "spread_across_methods_in_powers_of_ten": 2.6, "in_ωB97M-V": {"set_by": "the products' parting", "ΔH_kJ_per_mol": 187, "log10_of_the_prefactor_of_exp(−ΔH/RT)_per_s": 18.3}}, "400 °C": {"log10_of_the_rate_per_s": {"ωB97M-V": 3.8, "PBE0-D3(BJ)": 3.8, "r²SCAN-D4": 5.2, "ωB97M(2)": 2.9, "CCSD(T)": 3.4}, "spread_across_methods_in_powers_of_ten": 2.3, "in_ωB97M-V": {"set_by": "the products' parting", "ΔH_kJ_per_mol": 186, "log10_of_the_prefactor_of_exp(−ΔH/RT)_per_s": 18.3}}}, "species": [{"species": "SeH(NiPr2)", "name": "(diisopropylamido)hydridoselenium", "formula": "C6H15NSe", "spin": "singlet", "starts_relaxed": {"by the learned potential": 36, "by DFT, until clearly higher": 3}, "in_PBE0-D3(BJ)": {"bonds_to_the_centre": [{"ligand": "H", "count": 1, "distances_Å": {"Se–H": 1.485}, "bond_order": 0.94, "relaxed_force_constant_N_per_m": 302, "ligand's_intrinsic_charge_e": 0.02}, {"ligand": "NiPr2", "count": 1, "distances_Å": {"Se–N": 1.828}, "bond_order": 0.97, "relaxed_force_constant_N_per_m": 302, "ligand's_intrinsic_charge_e": -0.17}], "angles_degrees": {"H–Se–N": [101]}, "centre's_charge_e": {"intrinsic": 0.15, "Bader": 0.47}, "dipole_moment_D": 1.45, "highest_filled_level_eV": -6.42, "orbital_gap_eV": 6.08, "zero_point_energy_kJ_per_mol": 531.6, "entropy_at_298_K_J_per_mol_K": 429, "strongest_harmonic_infrared_bands_[cm⁻¹,km/mol]": [[1399, 66], [2287, 59], [3051, 70], [3130, 96], [3140, 67]], "atoms_Å": "Se 0.000 0.000 0.000; H -1.137 -0.531 -0.795; C -1.128 1.214 2.809; C -1.407 -0.231 2.433; C -2.797 -0.370 1.826; N -0.312 -0.776 1.625; C -0.021 -2.208 1.749; C -0.782 -3.118 0.793; C 1.474 -2.454 1.643; H -1.885 1.576 3.507; H -0.147 1.306 3.276; H -1.149 1.856 1.926; H -1.379 -0.822 3.355; H -2.863 0.188 0.889; H -3.548 0.038 2.506; H -3.057 -1.409 1.627; H -0.329 -2.458 2.770; H -1.861 -2.986 0.868; H -0.483 -2.923 -0.240; H -0.555 -4.164 1.011; H 2.016 -1.848 2.370; H 1.702 -3.507 1.821; H 1.835 -2.196 0.645"}}, {"species": "SeH", "name": "selenium monohydride", "formula": "HSe", "spin": "doublet", "⟨S²⟩_in_ωB97M-V": 0.753, "starts_relaxed": {"by the learned potential": 8, "by DFT, until clearly higher": 1}, "in_PBE0-D3(BJ)": {"bonds_to_the_centre": [{"ligand": "H", "count": 1, "distances_Å": {"Se–H": 1.468}, "bond_order": 0.99, "relaxed_force_constant_N_per_m": 346, "ligand's_intrinsic_charge_e": 0.09}], "centre's_charge_e": {"intrinsic": -0.09, "Bader": 0.09}, "centre's_intrinsic_spin_population": 1.02, "dipole_moment_D": 0.48, "highest_filled_level_eV": -6.99, "orbital_gap_eV": 2.6, "zero_point_energy_kJ_per_mol": 14.5, "entropy_at_298_K_J_per_mol_K": 205, "strongest_harmonic_infrared_bands_[cm⁻¹,km/mol]": [[2429, 10]], "atoms_Å": "Se 0.000 0.000 0.000; H -0.220 0.365 1.405"}}, {"species": "NiPr2", "name": "diisopropylaminyl radical", "formula": "C6H14N", "smiles": "CC(C)[N]C(C)C", "spin": "doublet", "⟨S²⟩_in_ωB97M-V": 0.754}], "run_times": ["search over shapes, conformers and spins, with the learned potential OrbMol-v2, 3 runs (2 to 23 atoms): 12 to 130 s each on 4 vCPUs (AMD EPYC).", "PBE0-D3(BJ) relaxations and vibrations, in the DFT code, 2 runs (21 to 23 atoms): 71 to 267 s each on 8 vCPUs (AMD EPYC).", "single points in four functionals, with PBE0's charges and bond orders, in the DFT code, 2 runs (21 to 23 atoms): 65 to 160 s each on 8 vCPUs (AMD EPYC).", "PBE0-D3(BJ) relaxations and vibrations, in the DFT code (2 atoms): 8 s on 4 vCPUs (AMD EPYC).", "single points in four functionals, with PBE0's charges and bond orders, in the DFT code (2 atoms): 10 s on 4 vCPUs (AMD EPYC).", "CCSD(T) in a triple-zeta basis, and MP2 in a quadruple-zeta one, in the DFT code, 2 runs (21 to 23 atoms): 476 to 586 s each on 32 vCPUs (AMD EPYC).", "CCSD(T) in a triple-zeta basis, and MP2 in a quadruple-zeta one, in the DFT code (2 atoms): 4 s on 4 vCPUs (AMD EPYC).", "CCSD(T) in a triple-zeta basis, and MP2 in a quadruple-zeta one, in the DFT code, in which at least one calculation stopped for want of memory (21 atoms): 104 s on 16 vCPUs (AMD EPYC).", "PBE0-D3(BJ) single points of the two unrelaxed fragments, in the DFT code (21 atoms): 16 s on 8 vCPUs (AMD EPYC)."]}